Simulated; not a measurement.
{"formula": "Y3RuSi3", "space_group": "Pnma", "property": "relaxed structure and formation energy", "method": {"name": "r²SCAN", "program": "dft", "known_error": "On alloys and other crystals with few anions or none in our tests, it missed measured formation enthalpies by 0.05 eV per atom and volumes by 1.5% on average. Its competing phases and elements may have used any of our builds. Put on one zero, their energies agreed within 0.13 meV per atom in nine of ten, but about one magnetic run in fifty ended in another state."}, "notes": ["A learned potential took the relaxation's first steps, and DFT finished it. No distortion of lower symmetry was looked for, except any that an order of spins or orbitals brings, so the crystal may be unstable against one.", "The hull is built from a list of measured and predicted phases of these elements, in the same method. Most of those were relaxed by a learned potential and then loosely by DFT, which in a few left the potential's cell as it was.", "In our tests the cohesive energies of 22 transition metals missed by 0.4 eV per atom on average, and a compound carries its elements' errors in proportion.", "The states at the Fermi level are averaged over about 0.1 eV.", "A label such as Y1 counts that element's sites, in the structure's order.", "The formation energy is relative to hcp Y (ferromagnetic in r²SCAN, unlike the real metal; the moments lower that metal by about 40 meV per Y atom), hcp Ru and diamond Si."], "structure": {"cell": {"a": 12.417, "b": 4.202, "c": 10.714}, "sites": [["Y", "4c", 0.0227, 0.25, 0.1182], ["Y", "4c", 0.1046, 0.25, 0.4199], ["Y", "4c", 0.3008, 0.25, 0.1641], ["Ru", "4c", 0.1821, 0.25, 0.8883], ["Si", "4c", 0.0421, 0.25, 0.7032], ["Si", "4c", 0.3207, 0.25, 0.5064], ["Si", "4c", 0.3416, 0.25, 0.7485]], "relaxed_in": "r²SCAN", "before_relaxation": {"source": "a guess, made by putting other elements into another crystal's structure, and relaxing or resizing it with learned potentials", "space_group": "Pnma", "cell": {"a": 12.331, "b": 4.248, "c": 10.634}, "sites": [["Y", "4c", 0.0246, 0.25, 0.1174], ["Y", "4c", 0.1028, 0.25, 0.4213], ["Y", "4c", 0.3001, 0.25, 0.1684], ["Ru", "4c", 0.1826, 0.25, 0.8926], ["Si", "4c", 0.0439, 0.25, 0.7069], ["Si", "4c", 0.3206, 0.25, 0.5057], ["Si", "4c", 0.3421, 0.25, 0.7508]]}}, "values": {"formation_energy_eV_per_atom": -0.879, "energy_above_hull_meV_per_atom": 37, "cohesive_energy_eV_per_atom": 5.54, "band_gap_eV": 0.0, "states_at_fermi_level_per_eV_per_atom": 0.41, "unenhanced_sommerfeld_coefficient_mJ_per_K2_per_mol_of_atoms": 0.97, "density_g_per_cm3": 5.37, "volume_Å3_per_atom": 19.96, "magnetic_order": "none", "dimensions_of_bonding": 3, "is_polar": false, "nearest_neighbours_Å": {"Ru–Si": 2.45, "Si–Si": 2.54, "Y–Si": 2.84}, "neighbours": {"Y1": "7 Si at 2.84 to 3.10 Å, 3 Ru (1 at 3.16 and 2 at 3.30 Å) and 5 Y at 3.34 to 3.61 Å", "Y2": "6 Si at 2.84 to 3.13 Å, 6 Y at 3.39 to 3.76 Å and 2 Ru at 3.40 Å", "Y3": "6 Si (2 at 2.89, 2 at 2.90 and 2 at 3.09 Å), 3 Ru (2 at 3.20 and 1 at 3.30 Å) and 5 Y at 3.49 to 3.67 Å [1 more Si at 3.68 Å]", "Ru": "4 Si (2 at 2.45, 1 at 2.48 and 1 at 2.64 Å) and 8 Y at 3.16 to 3.40 Å", "Si1": "1 Si at 2.54 Å, 1 Ru at 2.64 Å and 7 Y at 2.90 to 3.13 Å", "Si2": "2 Ru at 2.45 Å, 1 Si at 2.61 Å and 6 Y (2 at 2.84, 2 at 3.09 and 2 at 3.10 Å) [1 more Y at 3.68 Å]", "Si3": "1 Ru at 2.48 Å, 2 Si at 2.54 and 2.61 Å and 6 Y (2 at 2.87, 2 at 2.89 and 2 at 3.03 Å)"}, "lowest_mixture_of_other_formulas": [{"formula": "Y2RuSi2", "space_group": "C2/m", "share_of_atoms": 0.714, "formation_energy_eV_per_atom": -0.921, "structure_is_by_analogy": true}, {"formula": "YSi", "space_group": "Cmcm", "share_of_atoms": 0.286, "formation_energy_eV_per_atom": -0.9, "structure_is_from": "the Materials Project"}], "energy_above_that_mixture_meV_per_atom": 36}, "notes_on_the_results": {"notes": ["The crystal lies 37 meV per atom above another structure of this formula, one from Alexandria in space group C2/m. That structure has a formation energy of −0.916 eV per atom and 20.3 Å³ per atom, and is listed with 14 atoms in its primitive cell. On its own mesh of k-points, that structure's gap is zero in r²SCAN.", "The relaxed crystal is itself among the listed phases, one built by analogy with a form of Sc₃RuSi₃.", "No lower state came from starting with parallel or opposed spins."]}, "run_times": {"relaxation_and_ground_state": ["The learned potential PET-MAD, first guess at the structure, which DFT may not use (28 atoms): 14 s on 4 vCPUs (AMD EPYC).", "r²SCAN single point (28 atoms, 20 k-points, spin-polarised): 38 s on 4 vCPUs (AMD EPYC).", "r²SCAN single point, 10 runs: from 7 s (28 atoms, 72 k-points, light settings) to 63 s (28 atoms, 72 k-points, spin-polarised, light settings) on 16 vCPUs, summing to 4.9 min.", "r²SCAN relaxation (28 atoms, 84 k-points, 8 steps): 21 s on 16 vCPUs (AMD EPYC).", "r²SCAN single point with band energies (28 atoms, 84 k-points, bands at 114 k-points): 23 s on 16 vCPUs (AMD EPYC).", "Together these used 94 vCPU-minutes."]}}